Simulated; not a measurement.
{"formula": "BaCu4S3", "space_group": "Cmcm", "property": "electronic permittivity and Born charges", "method": {"name": "HSE06 perturbation theory, with the ions held, on the structure from r²SCAN", "program": "dft", "known_error": "In our tests of HSE06 on 19 crystals without moments, the electronic permittivity was typically 2% from the measured one, and at worst 35% too low."}, "notes": ["The structure's stability wasn't tested in HSE06.", "The remaining notes are on the crystal's structure and ground state.", "r²SCAN puts Cu's and Ag's filled d levels too high, so such a compound's gap is typically 0.6 to 1.1 eV too narrow, and can close."], "caution": "Some of these results are doubtful; see the notes after them.", "structure": {"cell": {"a": 3.93, "b": 14.476, "c": 10.099}, "sites": [["Ba", "4c", 0, 0.2544, 0.25], ["Cu", "8f", 0, 0.092, 0.5218], ["Cu", "8f", 0, 0.5026, 0.1267], ["S", "4c", 0, 0.9422, 0.25], ["S", "8f", 0, 0.3504, 0.5513]], "relaxed_in": "r²SCAN", "starting_structure": "a measured one from the Crystallography Open Database"}, "values": {"electronic_permittivity": null, "refractive_index": null, "principal_refractive_indices": null, "birefringence": null, "reflectance_below_the_gap": null, "electronic_polarisability_Å3_per_formula_unit": null, "electronic_permittivity_tensor": null, "born_charges_e": null}, "ground_state": {"method": "r²SCAN", "program": "dft", "energy_above_hull_meV_per_atom": 9, "magnetic_order": "none"}, "notes_on_the_results": {"notes": ["The numbers that follow are only as calculated, and are too unsure to count as results. The response to a field didn't converge with the k-points of our usual mesh, and no finer one was run.", "Electronic permittivity ε∞, with the ions held: 7.63 along a, 6.58 along b and 7.87 along c, with a mean of 7.36. Well below the gap and above the vibrations, the mean gives a refractive index of 2.713, and the birefringence is 0.241.", "Born charges in e, as means over directions: Ba +3.13 (principal values +2.48, +3.38 and +3.53), Cu1 +0.80 (principal values +0.31, +1.01 and +1.09), Cu2 +0.93 (principal values +0.75, +0.88 and +1.16), S1 −2.28 (principal values −2.84, −2.45 and −1.54), S2 −2.15 (principal values −2.77, −1.98 and −1.71).", "Where the gap without exact exchange is narrow or closed, as it is here, HSE06's electronic permittivity can be far off."]}, "run_times": {"this_property": ["HSE06 single point (16 atoms, 48 k-points): 33 s on 16 vCPUs (AMD EPYC).", "HSE06 DFPT permittivity and Born charges with their ground state (16 atoms, 48 k-points): 33 min on 32 vCPUs (AMD EPYC).", "Together these used 18 vCPU-hours."]}}